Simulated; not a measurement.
{"property": "capture of carriers at a defect's level", "host": "wurtzite AlN", "formula": "AlN", "space_group": "P6_3mc", "defect": "Be on a site of Al next to Li on a site of Al", "symbol": "Be_Al–Li_Al", "level": "(0/-1)", "series": ["Capture at the levels of Be_Al–Li_Al in wurtzite AlN", "Capture at the (0/-1) level of Be_Al in wurtzite AlN, alone and with a neighbouring defect", "Capture at the (0/-1) level of Li_Al in wurtzite AlN, alone and with a neighbouring defect"], "method": "Every value is calculated by DFT, and not measured, in our plane-wave PAW DFT code. Each is under its method's name: the screened hybrid HSE06; DD-r²SCAN, which is r²SCAN with a share of 1/ε∞ = 0.236 of unscreened exact exchange; the middle-range hybrid HISS; or plain r²SCAN, whose gap is too narrow. The cell has 160 sites, on r²SCAN's lattice, with one mean-value k-point and smooth cutoffs centred on 480 eV (HSE06 and HISS) and 510 eV (DD-r²SCAN and r²SCAN). Each charge's start came from a search of many sites, shapes and spins in r²SCAN and HSE06, on an earlier build. HSE06 relaxed those starts. To find two states that a downhill path joins, one charge's structure is then given the other charge and relaxed. Each method relaxed both states at those spins, and followed each along the line through the minima, with closed shells kept unpolarised. Lower electronic states were searched for at both minima's structures, and not at the other points. The points take a looser SCF tolerance than the default, which moved a test's energy by under 0.2 meV. Where the carrier leaves its orbital on the defect, the difference of the two curves is extended as a straight line. Levels have Kumagai and Oba's correction (Phys. Rev. B 89, 195205), and count from that method's own band edges. The ions beyond the cell are added, as a second vibration that a point charge displaces, to the relaxation energies, Huang–Rhys factors, light, barriers and cross-sections. Cross-sections follow Alkauskas, Yan and Van de Walle (Phys. Rev. B 90, 075202), on each method's anharmonic curves. All take HSE06's electron–phonon coupling with the bands within 26 meV of the edge, uncorrected for the cell's charge, and a point charge's Sommerfeld factor at HSE06's harmonic mean mass. That analysis is by our own code. There is no spin–orbit coupling, dispersion term, vibrational entropy or narrowing of the gap by vibrations.", "lab_check": {"result": "This kind missed most of the marks that were set before it was compared with measurements. Only its levels passed. The figures are HSE06's, mostly for Si, Ge and GaN, and no gate oxide or silicon nitride was checked.", "levels": "Passed in HSE06 and DD-r²SCAN, and missed in the other two. 55 of 57 were found, and missed by 0.13 eV on average (10% of the gap), and by up to 0.67. DD-r²SCAN's missed by 0.13, HISS's by 0.18 and r²SCAN's by 0.28. Differences within a host missed by 0.14 eV, which is 90% of their mean size, though those over 0.2 eV had the right sign in 93% of pairs. The only three in oxides (Ga₂O₃ and ZnO) were all about 0.4 eV too shallow (34 to 71% of their depth). HSE06's gaps of GaN and AlN are 8% too narrow, and the other hybrids' 5 to 16% too wide. Oxides' gaps may be further off.", "relaxation_energies": "Missed. 20 were too large by 0.17 eV on average (53% of the measured mean), as an offset and not a factor, and the other hybrids' were larger still. In GaN about 0.07 eV of that comes from how the measured ones are defined. Changes within a host were good to 28%, and those over 0.1 eV had the right sign in 96% of pairs. Ten phonon energies were 37% too low, largely as they leave out the ions beyond the cell.", "light": "Missed. All 16 energies were too low, by 0.45 eV on average (17%; DD-r²SCAN's missed by 12% and HISS's by 11%) and by up to 1.3 in ZnO, though changes over 0.2 eV within a host all had the right sign. Ten widths in GaN were within 11% on average, but their order was unreliable.", "cross_sections": "Missed badly. 30 of 44 got a value. The 16 that release under three times their relaxation energy were off by a median factor of 10, and by up to 10⁵. The other 14 were off by a median factor of about 6,000, and by up to 10¹⁰ or more, nearly all too low, as were all 7 at attractive centres.", "barriers": "Missed. The cross-sections' own had a value for only 11, which missed by 0.02 eV on average, or as much as their size. Of the 16 classical barriers on the curves, 8 were under 0.1 eV, and the rest were 0.12 to 2.3 eV. So a high barrier or a small cross-section here doesn't show that the real capture is slow."}, "known_error": "A random sample, of 69 levels of 25 defects, was repeated in HSE06 in a cell about twice as large, at one k-point. In gaps over 2 eV the levels moved by 0.3% of the gap on average, the relaxation energies by 1.5% of their mean and the barriers by 5% of theirs. In narrower gaps those were 1.3%, 7% and 27%, the last mostly in a few cases. Cross-sections typically moved under twofold, but at worst by over 10⁵ (in Ge). By the later, fuller set of those repeats, about one in nine distances between the minima, and one in seven Huang–Rhys factors, moved by 10% or more. Searching 26 crossings in all coordinates changed their barriers by about 20% of their mean, and lowered 5 by over 0.1 eV. In a small cell, VASP's HSE06 repeated 172 sums of the two relaxation energies to 0.3% of their mean in the wider gaps, and to 0.5% in the narrower. In one more it ended in another electronic state, and was 55% higher. A barrier that rests on an extended curve is rough. Searching 61 defects again, with three times the random moves, found a lower state at 7 of their 183 stable charges (4%).", "definitions": "Q is the mass-weighted distance along the straight line from the higher charge's minimum (x = 0) to the lower's (x = 1). A charge's relaxation energy is its energy at the other's structure above its own minimum. Its phonon energy is from the cell's curvature along Q about that minimum, and its Huang–Rhys factor counts the phonons in its relaxation. A barrier on the curves is the least classical energy at which the two states meet, with the carrier at its band's edge. Tunnelling or a crossing off the line can make a real activation energy far lower, and a repulsive centre's field adds to it. Marcus's is (released − λ)²/4λ, for the mean relaxation energy λ, where the two are within twofold. A capture is inverted if it releases more than the final charge's relaxation energy. Light's energies are vertical ones, between the level and that band's edge. They're given where they lie in the gap and both charges keep the carrier on the defect, and don't show that it glows. A width is at half height, for a Gaussian. It takes one vibration along the line for all those in the cell, and so is narrower than they would give wherever soft and stiff ones both take part. A cross-section is for direct capture by many phonons alone, into one final structure, and is the coefficient over √(3kT/m), with the density-of-states mass. It leaves out capture through excited or hydrogen-like states, other vibrations, Auger capture and light, so a real one can be far larger. The carrier is taken to be in its band, though many oxides trap holes by themselves. A host's atom between the sites, with an empty site beside it, has sometimes just swung aside by about 1 Å, with its bonds whole. A small v is a vacancy.", "notes_with_values_in_HSE06_unless_they_name_another_method": ["Some of these results are doubtful; see the notes after them."], "band_gap_eV": {"HSE06": 5.59, "DD-r²SCAN": 6.65, "HISS": 6.62, "r²SCAN": 4.91}, "level_above_valence_band_eV": {"HSE06": 0.94, "DD-r²SCAN": 1.47, "HISS": 1.39, "r²SCAN": 0.52}, "distance_between_the_minima_u½Å": {"HSE06": 1.26, "DD-r²SCAN": 1.31, "HISS": 1.34, "r²SCAN": 1.01}, "longest_move_of_an_atom_Å": {"HSE06": 0.16, "DD-r²SCAN": 0.15, "HISS": 0.15, "r²SCAN": 0.16}, "part_of_each_relaxation_energy_from_ions_beyond_the_cell_eV": 0.2, "states": [{"charge": 0, "net_spin_μB": 3, "structure_in_HSE06": "One Li lies on a 4-fold site of Al, with 4 N at 1.97 to 2.23 Å. One Be lies on a 4-fold site of Al, with 4 N at 1.79 to 1.82 Å. Those two atoms are 3.08 Å apart.", "relaxation_energy_eV": {"HSE06": 0.67, "DD-r²SCAN": 0.82, "HISS": 0.93, "r²SCAN": 0.45}, "phonon_energy_meV": {"HSE06": 53, "DD-r²SCAN": 56, "HISS": 58, "r²SCAN": 48}, "Huang_Rhys_factor": {"HSE06": 11.0, "DD-r²SCAN": 13.0, "HISS": 14.0, "r²SCAN": 6.9}}, {"charge": -1, "net_spin_μB": 2, "structure_in_HSE06": "One Li lies on a 4-fold site of Al, with 4 N at 1.90 to 2.30 Å. One Be lies on a 4-fold site of Al, with 4 N at 1.78 to 1.84 Å. Those two atoms are 3.20 Å apart.", "relaxation_energy_eV": {"HSE06": 0.69, "DD-r²SCAN": 0.85, "HISS": 0.97, "r²SCAN": 0.51}, "phonon_energy_meV": {"HSE06": 59, "DD-r²SCAN": 61, "HISS": 63, "r²SCAN": 56}, "Huang_Rhys_factor": {"HSE06": 10.0, "DD-r²SCAN": 12.0, "HISS": 14.0, "r²SCAN": 7.4}}], "electron_capture": {"reaction": "Be_Al–Li_Al(0) + e⁻ → Be_Al–Li_Al(-1)", "centre": "neutral", "energy_released_eV": {"HSE06": 4.65, "DD-r²SCAN": 5.18, "HISS": 5.22, "r²SCAN": 4.38}, "barrier_rests_on_an_extended_curve_in": "DD-r²SCAN, HISS and r²SCAN", "barrier_on_the_curves_eV": {"HSE06": "not found, as the level stops moving", "DD-r²SCAN": "over 2.5", "HISS": "over 2.5", "r²SCAN": "over 2.5"}, "Marcus's_barrier_eV": {"HSE06": "over 2.5", "DD-r²SCAN": "over 2.5", "HISS": "over 2.5", "r²SCAN": "over 2.5"}, "emitted_light_eV": {"HSE06": 3.96, "DD-r²SCAN": 4.32, "HISS": 4.26, "r²SCAN": 3.87}, "its_width_at_0_K_eV": {"HSE06": 0.43, "HISS": 0.58, "r²SCAN": 0.44}, "absorbed_light_that_frees_the_carrier_eV": {"HSE06": 5.32, "DD-r²SCAN": 6.0, "HISS": 6.16, "r²SCAN": 4.83}, "direct_multiphonon_cross_section_at_300_K_cm²": {"DD-r²SCAN": "under 1e-24", "HISS": "under 1e-24", "r²SCAN": "under 1e-24"}, "in_HSE06": {"coupling_eV_per_u½Å": 0.009, "coupling_taken_at": "Be_Al–Li_Al(-1)", "Sommerfeld_factor_at_300_K": 1.0}}, "hole_capture": {"reaction": "Be_Al–Li_Al(-1) + h⁺ → Be_Al–Li_Al(0)", "centre": "attractive", "energy_released_eV": {"HSE06": 0.94, "DD-r²SCAN": 1.47, "HISS": 1.39, "r²SCAN": 0.52}, "barrier_rests_on_an_extended_curve_in": "HSE06, DD-r²SCAN, HISS and r²SCAN", "barrier_on_the_curves_eV": {"HSE06": 0.04, "HISS": 0.07, "r²SCAN": 0.0}, "Marcus's_barrier_eV": {"HSE06": 0.02, "DD-r²SCAN": 0.12, "HISS": 0.05, "r²SCAN": 0.0}, "emitted_light_eV": {"HSE06": 0.27, "DD-r²SCAN": 0.65, "HISS": 0.46, "r²SCAN": 0.08}, "its_width_at_0_K_eV": {"DD-r²SCAN": 0.5}, "absorbed_light_that_frees_the_carrier_eV": {"HSE06": 1.63, "DD-r²SCAN": 2.32, "HISS": 2.36, "r²SCAN": 1.04}, "doubts_on_the_cross_section": "An attractive centre often captures much faster through its hydrogen-like states.", "direct_multiphonon_cross_section_at_300_K_cm²": {"HSE06": 1.5e-15, "DD-r²SCAN": 1.5e-16, "HISS": 8.3e-16, "r²SCAN": 2.1e-15}, "its_range_among_the_hybrids_in_decades": 1.0, "in_HSE06": {"coupling_eV_per_u½Å": 0.006, "coupling_taken_at": "Be_Al–Li_Al(0)", "Sommerfeld_factor_at_300_K": 16.0, "coefficient_at_300_K_cm³_per_s": 1.3e-08, "cross_section_cm²": {"150 K": 2.7e-15, "450 K": 1.1e-15}, "its_activation_energy_near_300_K_eV": -0.02}}, "agreement_between_methods": {"the_level_lies": {"in the gap's lower half": "HSE06, DD-r²SCAN, HISS and r²SCAN"}, "the_lower_barrier_on_the_curves_is": {"the hole's": "DD-r²SCAN, HISS and r²SCAN"}, "the_electron's_capture_is": {"inverted": "HSE06, DD-r²SCAN, HISS and r²SCAN"}, "the_hole's_capture_is": {"inverted": "HSE06, DD-r²SCAN, HISS and r²SCAN"}, "range_of_λ_among_the_hybrids_as_percent_of_its_mean": 33}, "atoms_in_HSE06": {"orbital_that_takes_the_carrier": "By Löwdin's projections at x = 0.5 and one k-point, which can make like atoms differ, it has 52% on N6 (mostly p), 13% on N5 (mostly p) and 6% on N8 (mostly p), and 3% on the half of the atoms that is furthest from the defect.", "bonds_and_near_distances_that_change_most_Å_from_0_to_-1": ["N6–Li1 2.119 → 1.903", "Li1–N3 2.043 → 2.182", "N7–Li1 2.225 → 2.304", "Al1–N6 1.905 → 1.830", "Al2–N6 1.916 → 1.850", "Al3–N6 1.893 → 1.829"], "columns": "atom | place at x = 0, in Å from the defect's middle | move to x = 1, in Å | moments at x = 0 and 1, in μB | Bader charges likewise", "nearest_atoms": ["Li1 | -0.80 1.31 -0.10 | 0.00 0.15 -0.05 | 0.08 0.04 | 0.88 0.87", "Be1 | 0.80 -1.31 0.10 | -0.01 0.01 -0.01 | 0.02 0.02 | 1.72 1.72", "N1 | 0.74 -1.29 1.89 | 0.00 0.00 0.00 | 0.00 0.00 | -2.48 -2.48", "N2 | 2.24 -0.42 -0.53 | 0.00 0.01 0.00 | 0.00 0.00 | -2.47 -2.47", "N3 | -0.73 -0.67 -0.59 | 0.00 0.00 0.00 | 0.69 0.69 | -1.80 -1.79", "N4 | 0.72 -3.02 -0.54 | 0.01 -0.01 0.00 | 0.09 0.07 | -2.40 -2.42", "N5 | -2.42 2.34 -0.55 | -0.05 0.01 -0.01 | 0.14 0.06 | -2.35 -2.42", "N6 | 0.92 2.42 -0.63 | -0.09 -0.06 0.07 | 0.66 0.05 | -1.83 -2.42", "N7 | -0.82 1.41 2.12 | 0.00 0.00 0.03 | 0.64 0.65 | -1.86 -1.85", "Al1 | 2.32 1.33 0.06 | -0.06 0.06 -0.04 | 0.03 0.00 | 2.48 2.48", "Al2 | 0.74 2.31 -2.53 | 0.00 -0.01 0.13 | 0.03 0.01 | 2.48 2.48", "Al3 | 0.72 4.18 0.05 | 0.01 -0.09 -0.03 | 0.03 0.00 | 2.48 2.48", "N8 | 3.82 2.30 -0.56 | 0.02 -0.01 0.01 | 0.06 0.00 | -2.44 -2.48"]}, "curves_in_HSE06": {"columns": "x | Q in u½Å | the cell's energy in eV above its own minimum, of Be_Al–Li_Al(0) | of Be_Al–Li_Al(-1). Brackets mark a point that the curve leaves out, as one charge's electrons are changing their state there or before it, and a dash one that wasn't obtained.", "points": ["-2.22 | -2.80 | 2.589 | –", "-1.62 | -2.04 | 1.393 | –", "-1.05 | -1.33 | 0.598 | (1.403)", "-0.52 | -0.65 | 0.143 | 0.839", "0.00 | 0.00 | 0.000 | 0.491", "0.25 | 0.31 | 0.033 | 0.314", "0.50 | 0.63 | 0.130 | 0.150", "0.75 | 0.94 | 0.282 | 0.039", "1.00 | 1.26 | 0.469 | 0.000", "1.48 | 1.86 | (0.852) | 0.155", "1.93 | 2.43 | – | 0.614", "2.38 | 3.00 | – | 1.412", "2.85 | 3.59 | – | 2.612"]}, "host_crystal": {"primitive_cell_Å": ["3.1071 0.0000 0.0000", "-1.5536 2.6908 0.0000", "0.0000 0.0000 4.9789"], "supercell_matrix": [[-4, 0, 0], [1, -2, 2], [2, 5, 0]], "nearest_image_Å": 12.4, "means_over_directions_in_r²SCAN": {"optical_permittivity": 4.24, "static_permittivity": 8.23, "mean_longitudinal_optical_phonon_meV": 113}, "masses_of_one_band_and_valley_in_HSE06": {"electron": {"density_of_states": 0.3, "harmonic_mean": 0.3}, "hole": {"density_of_states": 1.6, "harmonic_mean": 0.64}}}, "notes_on_the_results": {"notes_with_values_in_HSE06_unless_they_name_another_method": ["In the search for starts Be_Al–Li_Al(0) had another spin within 0.1 eV, so its spin is undecided.", "In HSE06 the level stops moving along the line before it reaches the conduction band. An excited state, which an extended curve may follow, or other motions could still take it there, so this doesn't show that electrons are captured slowly.", "In HSE06 the carrier moves to other atoms on the way to the conduction band, and the curves follow it. Its first orbital might still reach the band.", "In DD-r²SCAN the carrier changes its orbital on the defect between the minima. The curves keep to one orbital, so barriers beyond that change are less sure."]}, "run_times": ["HSE06 relaxation and search for lower electronic states in our DFT code, 3 runs (160 atoms): 23 to 34 s each on one H100.", "HSE06 in our DFT code: both charges' relaxations, the points of both curves, and the searches for lower electronic states (160 atoms): 136 s on one H100.", "HSE06 relaxation of the perfect supercell, and band edges in the primitive cell, in our DFT code (160 atoms): 16 s on one H200.", "HSE06 electron–phonon couplings with the band edges in our DFT code (160 atoms): 108 s on one H100.", "DD-r²SCAN in our DFT code: both charges' relaxations, the points of both curves, and the searches for lower electronic states (160 atoms): 197 s on one H100.", "DD-r²SCAN relaxation of the perfect supercell, and band edges in the primitive cell, in our DFT code (160 atoms): 17 s on one H200.", "HISS in our DFT code: both charges' relaxations, the points of both curves, and the searches for lower electronic states (160 atoms): 184 s on one H100.", "HISS relaxation of the perfect supercell, and band edges in the primitive cell, in our DFT code (160 atoms): 34 s on one H200.", "r²SCAN in our DFT code: both charges' relaxations, the points of both curves, and the searches for lower electronic states (160 atoms): 768 s on 32 vCPUs (AMD EPYC 9755).", "r²SCAN relaxation of the perfect supercell, and band edges in the primitive cell, in our DFT code (160 atoms): 12 s on one H200."]}